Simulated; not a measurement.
{"formula": "KBaHg4", "space_group": "Imm2", "property": "relaxed structure and formation energy", "method": {"name": "r²SCAN", "program": "our DFT code", "known_error": "On alloys and other crystals with few anions or none in our tests, it missed measured formation enthalpies by 0.05 eV per atom and volumes by 1.5% on average. Its competing phases and elements may have used any of our builds. Put on one zero, their energies agreed within 0.13 meV per atom in nine of ten, but about one magnetic run in fifty ended in another state."}, "notes": ["A learned potential took the relaxation's first steps, and DFT finished it. No distortion of lower symmetry was looked for, except any that an order of spins or orbitals brings, so the crystal may be unstable against one.", "The values with spin–orbit coupling rest on a further run, with no atom moved. All the others leave it out. In our tests on six compounds, our DFT code and VASP differed by 0.01 eV per atom on average in the coupling's effect on the formation energy.", "The hull is built from a list of measured and predicted phases of these elements, in the same method. Most of those were relaxed by a learned potential and then loosely by DFT, which in a few left the potential's cell as it was.", "The states at the Fermi level are averaged over about 0.1 eV.", "A label such as Hg1 counts that element's sites, in the structure's order.", "The formation energy is relative to bcc K, bcc Ba and solid Hg.", "Our list of phases has no other structure of this formula, so none was compared."], "values": {"formation_energy_eV_per_atom": -0.432, "energy_above_hull_meV_per_atom": 7, "cohesive_energy_eV_per_atom": 1.22, "band_gap_eV": 0.0, "states_at_fermi_level_per_eV_per_atom": 0.66, "unenhanced_sommerfeld_coefficient_mJ_per_K2_per_mol_of_atoms": 1.56, "density_g_per_cm3": 8.68, "volume_Å3_per_atom": 31.21, "magnetic_order": "none", "formation_energy_with_spin_orbit_eV_per_atom": -0.467, "band_gap_with_spin_orbit_eV": 0.0, "states_at_fermi_level_with_spin_orbit_per_eV_per_atom": 0.71, "dimensions_of_bonding": 3, "is_polar": true, "nearest_neighbours_Å": {"Hg–Hg": 3.03, "K–Hg": 3.49, "Ba–Hg": 3.54}, "neighbours": {"K": "12 Hg at 3.49 to 3.79 Å and 2 Ba at 4.07 Å", "Ba": "12 Hg at 3.54 to 3.75 Å and 2 K at 4.07 Å", "Hg1": "4 Hg (1 at 3.03, 1 at 3.05 and 2 at 3.06 Å), 3 Ba (1 at 3.54 and 2 at 3.59 Å) and 3 K (1 at 3.65 and 2 at 3.79 Å)", "Hg2": "4 Hg (1 at 3.03, 2 at 3.06 and 1 at 3.20 Å), 3 K (1 at 3.49 and 2 at 3.62 Å) and 3 Ba (1 at 3.68 and 2 at 3.75 Å)"}, "lowest_mixture_of_other_formulas": [{"formula": "BaHg2", "space_group": "P6/mmm", "share_of_atoms": 0.5, "formation_energy_eV_per_atom": -0.583, "structure_is_from": "the Materials Project"}, {"formula": "KHg2", "space_group": "Imma", "share_of_atoms": 0.5, "formation_energy_eV_per_atom": -0.297, "structure_is_from": "the Materials Project"}], "energy_above_that_mixture_meV_per_atom": 7}, "structure": {"cell": {"a": 5.352, "b": 7.99, "c": 8.758}, "sites": [["K", "2a", 0, 0, 0], ["Ba", "2b", 0, 0.5, 0.088], ["Hg", "4d", 0, 0.1911, 0.3784], ["Hg", "4d", 0, 0.2996, 0.7098]], "relaxed_in": "r²SCAN", "before_relaxation": {"source": "a calculated one from the Open Quantum Materials Database", "space_group": "Imm2", "cell": {"a": 5.436, "b": 8.223, "c": 8.896}, "sites": [["K", "2a", 0, 0, 0], ["Ba", "2b", 0, 0.5, 0.0917], ["Hg", "4d", 0, 0.1908, 0.3823], ["Hg", "4d", 0, 0.3024, 0.713]]}}, "notes_on_the_results": {"notes": ["The relaxed crystal is itself among the listed phases, one from OQMD.", "No lower state came from starting with parallel spins."]}, "run_times": {"relaxation_and_ground_state": ["The learned potential PET-MAD, first guess at the structure, which DFT may not use (6 atoms): 11 s on 4 vCPUs (AMD EPYC).", "Our DFT code, r²SCAN single point, 5 runs (6 atoms): from 24 s (45 k-points, spin-polarised) to 51 s (180 k-points, spin-polarised, light settings) on 4 vCPUs (Intel Xeon), summing to 3.0 min.", "Our DFT code, r²SCAN relaxation (6 atoms, 256 k-points, 7 steps): 26 s on 16 vCPUs (Intel Xeon).", "Our DFT code, r²SCAN single point with band energies (6 atoms, 256 k-points, bands at 195 k-points): 20 s on 16 vCPUs (Intel Xeon).", "Our DFT code, r²SCAN single point with density of states (6 atoms, 144 k-points, 1,152-point k-mesh for the density of states): 57 s on 4 vCPUs (Intel Xeon).", "Our DFT code, r²SCAN+SOC single point with density of states (6 atoms, 144 k-points, 1,152-point k-mesh for the density of states): 55 s on 16 vCPUs (Intel Xeon).", "Together these used 43 vCPU-minutes."]}}